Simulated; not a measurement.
{"formula": "Sm2O2(CN2)", "space_group": "P-3m1", "property": "point defect", "of": {"defect": "interstitial O"}, "method": {"name": "r²SCAN supercell at one k-point, searched from several starting structures in PBEsol, corrected for its size, and set against HSE06's band edges", "program": "VASP 6.6.1, with our DFT code for the band edges and the permittivity, and pydefect 0.10.1 for the correction"}, "notes": ["Charges from +2 to −2 were calculated, in a supercell of 63 atoms whose images lie 10.6 Å apart. There, at one mean-value k-point, away from Γ, VASP relaxed 19 defect structures with PBEsol, and then, with r²SCAN, the best at each charge that the defect held. A relaxation stops, often at its first step in the second functional, once it is predicted to gain under 4 meV more in the first or 8 meV in the second, and that gain is counted. One that runs out of steps may have up to 50 meV left. The size correction (after Kumagai and Oba) uses a static permittivity of 10.5 to 12.1 by axis.", "Aligned by the mean electrostatic potential, HSE06's valence-band top lies 0.54 eV below r²SCAN's, and its conduction-band bottom 0.29 eV above r²SCAN's, whose gap is 4.22 eV with the supercell's settings. The 4f electrons of Sm are held in the core, so any band edge, level or trapping that they would bring is left out. Unless it is said below, a deep level stays put while those edges move, so its depth changes by that edge's shift.", "The remaining notes are on the crystal's structure and ground state.", "Sm is calculated as trivalent, with its 4f electrons held in the core, so their moment and levels are left out. Its PAW file is pslibrary's, regenerated with an added f projector that was set by agreement with VASP.", "Sm's empty 4f level may really lie below the conduction band, and narrow the gap.", "The gap in r²SCAN is usually too narrow, unless a real 4f level lies inside it."], "caution": "Some of these results are doubtful; see the notes after them.", "values": {"host_band_gap_eV": 5.05, "stable_charges": [0, -2], "transition_levels": [{"charges": "0/-2", "above_valence_band_eV": 1.96, "below_conduction_band_eV": 3.09}], "formation_energy_with_fermi_level_at_valence_band_top_eV": {"+1": 5.3, "0": 5.19, "-1": 7.26, "-2": 9.12}, "formation_energy_with_fermi_level_in_mid_gap_eV": 4.07, "growth_for_these_energies": {"favours_the_defect": "most", "chemical_potentials_from_elements_at_0_K_eV": {"O": -4.36}, "in_equilibrium_with": ["elemental C", "N₂ gas at 1000 K and 1 bar", "solid Sm₂O₃ from the Materials Project"]}, "opposite_growth": {"chemical_potentials_from_elements_at_0_K_eV": {"O": -4.68}, "in_equilibrium_with": ["elemental C", "solid SmN from the Materials Project"], "adds_to_formation_energy_eV": 0.33}, "capture_of_a_carrier": {"charge_before": 0, "captures": "electron", "zero_phonon_line_eV": 2.98, "relaxation_energy_eV": 2.92, "mean_phonon_energy_meV": null, "huang_rhys_factor": null, "classical_barrier_to_nonradiative_capture_eV": null, "emission_peak_if_radiative_eV": null, "emission_width_at_300_K_eV": null}}, "structure": {"cell": {"a": 3.828, "c": 8.269}, "sites": [["Sm", "2d", "1/3", "2/3", 0.3207], ["C", "1a", 0, 0, 0], ["O", "2d", "1/3", "2/3", 0.6031], ["N", "2c", 0, 0, 0.1485]], "relaxed_in": "r²SCAN", "starting_structure": "a calculated one from the Materials Project"}, "ground_state": {"method": "r²SCAN", "program": "our DFT code", "energy_above_hull_meV_per_atom": 0, "magnetic_order_without_4f_moments": "none"}, "notes_on_the_results": {"notes": ["The level (0/−2) takes more than one electron at once (negative U), and there the charge −1 lies 0.11 eV higher. No positive state was found to be stable in the gap (though the crossing (+1/0) lies only 0.11 eV inside the valence band).", "At a charge of −2, it has 6 Sm at 2.51 Å, 6 O at 2.54 Å and 2 N at 2.93 Å. At a charge of 0, it has 1 N at 1.45 Å, and one N atom has moved 1.0 Å away from it.", "From its element at 0 K, whatever else that would form, it costs 4.36 eV less.", "At a charge of 0 the defect can capture an electron from the conduction-band bottom, which frees 2.98 eV. The atoms then rearrange, by 18.3 amu^½ Å in mass-weighted distance, and give 2.92 eV to phonons, so the emission peaks at 0.06 eV. Of that relaxation, 0.29 eV is the correction for the cell's size, mostly for the ions' polarisation beyond it. The motion and its forces are only those within the cell. An atom moves by 1.5 Å or more, so that distance is too long if a like site lies nearer. By the forces that set off that motion, the phonons' mean energy is 60 meV, and so the Huang–Rhys factor is 49. That makes the band 0.99 eV wide at half its height in the cold, and 1.09 eV at 300 K. The two states' parabolas cross 0.00 eV up, which is the classical barrier to capture without light. Any error in HSE06's gap passes into these energies. This capture is at the level (0/−1), 2.07 eV above the valence-band top and 2.98 eV below the conduction-band bottom. That isn't among the levels above, since the state at a charge of −1 misses being stable by 0.11 eV where it comes nearest. In that state, with one unpaired electron and 62% of the atoms' spin on one O, it has 6 O at 2.40 to 2.54 Å, 6 Sm at 2.57 to 2.60 Å and 2 N at 2.93 Å. One pair of parabolas doesn't describe so long a move, so the phonons' energy, the Huang–Rhys factor and the barrier can't be trusted. By these energies so much of what the capture frees goes to phonons that it would hardly give light, so its peak and width are only for information. In our tests in GaN, this method's emission peaks were 0.15 to 0.9 eV too low.", "With the Fermi level at the valence-band top, the formation energy is 8.45 eV at a charge of +2. By these runs that charge is never stable, and in a larger cell the defect may not keep it.", "N₂ and O₂ are taken as no richer than at 1000 K and 1 bar, and all else is at 0 K. With the Fermi level less than 0.49 eV below the conduction-band bottom its energy is below zero, so it would form until it had pushed the Fermi level back.", "At a charge of +1, where it isn't stable, the last carriers may be the band's own, which only so small a cell holds near the defect. Each charge's spin was chosen at a k-point that splits degenerate levels, and in PBEsol unless another came close there, so a higher one may be the true one. Only its likeliest places were calculated, so a lower one may have been missed. Only the nearest neighbours are listed, so longer bonds may be left out. HSE06 often makes so wide a gap too narrow, by a few tenths of an eV or, in the widest, by over 2 eV, so levels may lie further from one edge or both than is given, and one just inside the true gap may be missed. The edges' error also passes into the formation energies of charged states, and of those with a shallow or localised carrier."], "on_the_method": {"known_error": "This sort of defect wasn't checked systematically, but donors' levels deeper than 0.1 eV were 0.4 eV from measured ones on average, and anion vacancies' 0.6 eV; formation energies were 0.5 eV off for Schottky and Frenkel pairs, nearly all in halides, and a like calculation of neutral oxygen vacancies was 0.8 eV off."}}, "run_times": {"this_property": ["Our DFT code, r²SCAN single point (7 atoms, 108 k-points): 4 s on 4 vCPUs (Intel Xeon).", "Our DFT code, HSE06 single point with band energies (7 atoms, 75 k-points, bands at 2 k-points): 15 s on 16 vCPUs (Intel Xeon).", "Our DFT code, r²SCAN single point with band energies (7 atoms, 243 k-points, bands at 4 k-points): 6 s on 4 vCPUs (Intel Xeon).", "Our DFT code, r²SCAN DFPT Γ-point phonons, permittivity and Born charges with their ground state (7 atoms, 108 k-points, 144-point k-mesh for the field's response in a reduced basis, 400-point k-mesh for the sum of the electric susceptibility): 2.1 min on 4 vCPUs (AMD EPYC).", "pydefect, finite-size charge corrections, 20 runs: 2 to 4 s each on 4 vCPUs, summing to 45 s.", "Its runs, timed or not, include those on the perfect crystal, and any on an element, but not those behind its hull of competing phases."]}}